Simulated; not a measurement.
{"formula": "W4Mn", "space_group": "I4/m", "property": "altermagnetism and spin splitting", "method": {"name": "r²SCAN", "program": "dft", "known_error": "Its classing of a given order agreed with a second analysis for all 137 antiferromagnets in our tests, so it is as sure as the calculated order and structure."}, "notes": ["The values leave out spin–orbit coupling.", "The remaining notes are on the crystal's structure and ground state.", "r²SCAN can give a metal moments that are too large, or that the real one lacks, and can choose the wrong order."], "structure": {"cell": {"a": 6.965, "c": 3.164}, "sites": [["W", "8h", 0.1994, 0.3963, 0], ["Mn", "2a", 0, 0, 0]], "relaxed_in": "r²SCAN", "starting_structure": "a calculated one from the Alexandria database"}, "values": {"is_altermagnet": false, "largest_spin_moment_within_a_sphere_μB": 3.02}, "ground_state": {"method": "r²SCAN", "program": "dft", "energy_above_hull_meV_per_atom": 136, "magnetic_order": "antiferromagnetic"}, "notes_on_the_results": {"notes": ["In the calculated order, spins are parallel out to 3.16 Å, and opposed in all of the Mn–Mn pairs at 5.17 Å and in none at 6.33 Å. The real crystal's pattern can be another.", "It isn't an altermagnet, since a translation takes one spin's atoms to the other's, which makes the two spins' bands the same at every k-point. None of the orders that were searched is one."]}}